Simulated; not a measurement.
{"formula": "Mg3N2", "space_group": "Ia-3", "property": "pair of antisites", "of": {"defect": "Mg and N on each other's sites", "charge": 0}, "method": {"name": "r²SCAN supercell, relaxed in a fixed cell", "program": "dft", "known_error": "It wasn't checked against measurement; in seven tests a larger cell changed it by up to 0.34 eV, and may change it by more where the two atoms aren't neighbours or leave their sites."}, "notes": ["DFT relaxed at least one pair, and any others may have been relaxed only by a learned potential (PET-OMat).", "Only the neutral defect was calculated, though in a crystal with a gap a charged one may cost less.", "The remaining notes are on the crystal's structure and ground state.", "The gap in r²SCAN is typically 20 to 30% too narrow, by our tests."], "structure": {"cell": {"a": 9.932}, "sites": [["Mg", "48e", 0.0978, 0.139, 0.6322], ["N", "8a", 0, 0, 0], ["N", "24d", 0.2808, 0, 0.25]], "relaxed_in": "r²SCAN", "starting_structure": "a calculated one from the Materials Project"}, "values": {"energy_to_exchange_two_nearby_atoms_eV": null}, "ground_state": {"method": "r²SCAN", "program": "dft", "energy_above_hull_meV_per_atom": 0, "magnetic_order": "none"}, "notes_on_the_results": {"notes": ["Its energy isn't settled. No pair that was calculated stays exchanged: on relaxing, an atom goes back to its own site, or to another site of its element, or a like atom takes the site that it left."]}, "run_times": {"this_property": ["The learned potential PET-OMat, relaxations of a supercell with an antisite pair, 2 runs (80 atoms): 43 s (4 defect positions) and 2.0 min (9 defect positions) on 16 vCPUs (Intel Xeon).", "r²SCAN relaxation in a fixed cell, 13 runs (80 atoms, 2×2×2 k-mesh): from 2.2 min (5 steps) to 15 min (25 steps) on 16 vCPUs (AMD EPYC), summing to 68 min.", "r²SCAN single point, 26 runs (80 atoms, 2×2×2 k-mesh, spin-polarised): 66 s to 3.8 min each on 16 vCPUs, summing to 58 min.", "r²SCAN single point, 2 runs (40 atoms): 8 s (16 k-points) and 10 s (54 k-points) on 4 vCPUs (AMD EPYC).", "Together these used 34 vCPU-hours.", "Its runs, timed or not, include those on the perfect crystal."]}}